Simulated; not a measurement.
{"formula": "Ta5W4Ir", "space_group": "P4/mmm", "property": "relaxed structure and formation energy", "method": {"name": "r²SCAN", "program": "dft", "known_error": "On alloys and other crystals with few anions or none in our tests, it missed measured formation enthalpies by 0.05 eV per atom and volumes by 1.5% on average. Its competing phases and elements may have used any of our builds. Put on one zero, their energies agreed within 0.13 meV per atom in nine of ten, but about one magnetic run in fifty ended in another state."}, "notes": ["A learned potential took the relaxation's first steps, and DFT finished it. No distortion of lower symmetry was looked for, except any that an order of spins or orbitals brings, so the crystal may be unstable against one.", "The values with spin–orbit coupling rest on a further run, with no atom moved. All the others leave it out.", "The hull is built from a list of measured and predicted phases of these elements, in the same method. Most of those were relaxed by a learned potential and then loosely by DFT, which in a few left the potential's cell as it was.", "In our tests the cohesive energies of 22 transition metals missed by 0.4 eV per atom on average, and a compound carries its elements' errors in proportion.", "The states at the Fermi level are averaged over about 0.1 eV.", "A label such as Ta1 counts that element's sites, in the structure's order.", "The formation energy is relative to bcc Ta, bcc W and fcc Ir.", "Our list of phases has no other structure of this formula, so none was compared."], "values": {"formation_energy_eV_per_atom": -0.215, "energy_above_hull_meV_per_atom": 73, "cohesive_energy_eV_per_atom": 8.09, "band_gap_eV": 0.0, "states_at_fermi_level_per_eV_per_atom": 0.51, "unenhanced_sommerfeld_coefficient_mJ_per_K2_per_mol_of_atoms": 1.21, "density_g_per_cm3": 18.23, "volume_Å3_per_atom": 16.69, "magnetic_order": "none", "formation_energy_with_spin_orbit_eV_per_atom": -0.218, "band_gap_with_spin_orbit_eV": 0.0, "states_at_fermi_level_with_spin_orbit_per_eV_per_atom": 0.52, "dimensions_of_bonding": 3, "is_polar": false, "nearest_neighbours_Å": {"Ta–W": 2.76, "Ta–Ir": 2.78}, "neighbours": {"Ta1": "8 W at 2.79 Å and 6 Ta (4 at 3.23 and 2 at 3.24 Å)", "Ta2": "8 W at 2.80 Å and 6 Ta (1 at 3.17, 4 at 3.23 and 1 at 3.24 Å)", "Ta3": "4 W at 2.76 Å, 4 Ir at 2.78 Å and 6 Ta (1 at 3.17, 1 at 3.18 and 4 at 3.23 Å)", "W1": "8 Ta (4 at 2.79 and 4 at 2.80 Å) and 6 W (1 at 3.22, 4 at 3.23 and 1 at 3.24 Å)", "W2": "8 Ta (4 at 2.76 and 4 at 2.80 Å), 1 Ir at 3.15 Å and 5 W (4 at 3.23 and 1 at 3.24 Å)", "Ir": "8 Ta at 2.78 Å, 2 W at 3.15 Å and 4 Ir at 3.23 Å"}, "lowest_mixture_of_other_formulas": [{"formula": "TaW2", "space_group": "I4/mmm", "share_of_atoms": 0.6, "formation_energy_eV_per_atom": -0.119, "structure_is_from": "OQMD"}, {"formula": "Ta3Ir", "space_group": "Pm-3n", "share_of_atoms": 0.4, "formation_energy_eV_per_atom": -0.542, "structure_is_by_analogy": true}], "energy_above_that_mixture_meV_per_atom": 73}, "structure": {"cell": {"a": 3.23, "c": 15.999}, "sites": [["Ta", "1a", 0, 0, 0], ["Ta", "2g", 0, 0, 0.2023], ["Ta", "2g", 0, 0, 0.4007], ["W", "2h", 0.5, 0.5, 0.1007], ["W", "2h", 0.5, 0.5, 0.3034], ["Ir", "1d", 0.5, 0.5, 0.5]], "relaxed_in": "r²SCAN", "before_relaxation": {"source": "a calculated one from the Alexandria database", "space_group": "P4/mmm", "cell": {"a": 3.247, "c": 16.066}, "sites": [["Ta", "1a", 0, 0, 0], ["Ta", "2g", 0, 0, 0.2021], ["Ta", "2g", 0, 0, 0.4006], ["W", "2h", 0.5, 0.5, 0.1007], ["W", "2h", 0.5, 0.5, 0.3032], ["Ir", "1d", 0.5, 0.5, 0.5]]}}, "notes_on_the_results": {"notes": ["No lower state came from starting with parallel or opposed spins."]}, "run_times": {"relaxation_and_ground_state": ["The learned potential PET-MAD, first guess at the structure, which DFT may not use (10 atoms): 12 s on 4 vCPUs (Intel Xeon).", "r²SCAN single point, 6 runs (10 atoms): from 9 s (50 k-points, spin-polarised) to 16 s (256 k-points, spin-polarised, light settings) on 4 vCPUs (AMD EPYC), summing to 70 s.", "r²SCAN single point, 4 runs (20 atoms, 128 k-points, spin-polarised, light settings): 15 to 19 s each on 16 vCPUs (AMD EPYC), summing to 68 s.", "r²SCAN relaxation, 2 runs (10 atoms): 9 s (256 k-points, 5 steps) and 13 s (512 k-points, 4 steps) on 16 vCPUs (AMD EPYC).", "r²SCAN single point with band energies (10 atoms, 288 k-points, bands at 145 k-points): 9 s on 16 vCPUs (AMD EPYC).", "r²SCAN single point with density of states (10 atoms, 162 k-points, 1,296-point k-mesh for the density of states): 17 s on 4 vCPUs (AMD EPYC).", "r²SCAN+SOC single point with density of states (10 atoms, 162 k-points, 1,296-point k-mesh for the density of states): 33 s on 16 vCPUs (AMD EPYC).", "Together these used 42 vCPU-minutes."]}}